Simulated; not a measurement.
{"formula": "MnVSbO6", "space_group": "Pbcn", "property": "surface energy and band edges", "of": {"face": "(0 0 1)", "termination": "O, with O at 0.09 Å and O at 0.27 Å beneath it as cut"}, "method": {"name": "r²SCAN+U (U = 1.7 eV on Mn and 1 eV on V) on a slab, with HSE06 for the band edges that are marked so", "program": "dft", "known_error": "Magnets with a gap are untested, and on ten faces of other crystals ionisation energies were on average 0.8 eV too low in r²SCAN and 0.4 eV off in HSE06, and up to 1.7 and 1.1 too low. No slab in those tests had a U."}, "notes": ["The slab was started in the crystal's magnetic order, and no other was tried at the face.", "The band edges are the crystal's own, and leave out the face's states in the gap.", "The moments are sizes, for each element's outermost atoms, however deep those lie. Each is within a sphere whose radius is about 0.4 of its atom's shortest bond, so a change in that bond at the face changes the value by that alone.", "The cut breaks 5.0 Mn–O (2.16 Å), 5.0 Sb–O (1.99 Å) and 5.0 V–O (1.87 Å) bonds per nm², for the two new faces together.", "With a U, the d or f electrons at a face may have several states, and no other was sought.", "The slab is bare and stoichiometric. A learned potential (PET-OMat) chose its cut and starting positions, from which r²SCAN+U relaxed it, with its middle held. A reconstruction may have been missed.", "The values leave out spin–orbit coupling.", "The remaining notes are on the crystal's structure and ground state.", "In our tests on oxides of divalent Mn or Ni, the gap in r²SCAN with a U was mostly too narrow, by up to 1.8 eV.", "r²SCAN+U can choose the wrong magnetic order, or give one to a crystal that really has none."], "caution": "The crystal's structure or ground state is in some doubt; see the notes after the results.", "values": {"surface_energy_J_per_m2": 1.51, "ionisation_energy_eV": 6.29, "electron_affinity_eV": 5.07, "ionisation_energy_hse06_eV": 6.82, "electron_affinity_hse06_eV": 4.74, "gap_at_face_eV": 0.96, "empty_surface_states_below_conduction_bottom_eV": 0.26, "tensile_surface_stress_averaged_over_directions_N_per_m": 1.9, "outer_atoms_move_out_from_slab_middle_A": {"O": 0.01}, "moment_within_spheres_of_topmost_atoms_μB": {"Mn": 4.07}, "their_moment_within_spheres_in_the_crystal_μB": {"Mn": 4.14}}, "structure": {"cell": {"a": 4.658, "b": 17.191, "c": 4.96}, "sites": [["Mn", "4c", 0, 0.0583, 0.25], ["V", "4c", 0, 0.3983, 0.25], ["Sb", "4c", 0, 0.7184, 0.25], ["O", "8d", 0.204, 0.3673, 0.5573], ["O", "8d", 0.2453, 0.2947, 0.0752], ["O", "8d", 0.2485, 0.4571, 0.1111]], "relaxed_in": "r²SCAN+U (U = 1.7 eV on Mn and 1 eV on V)", "starting_structure": "a measured one from the Crystallography Open Database", "slab": {"atoms": 180, "thickness_A": 24.8, "surface_cell": {"a": 4.66, "b": 17.19, "gamma": 90.0}}}, "ground_state": {"method": "r²SCAN+U", "program": "dft", "energy_above_hull_meV_per_atom": 0, "magnetic_order": "ferromagnetic", "kind_of_order_is_decided_in_this_method": false}, "notes_on_the_results": {"notes": ["The remaining notes are on the crystal's structure and ground state.", "The magnetic order is undecided, since the lowest states are too close to rank with confidence."]}, "run_times": {"this_property": ["The learned potential PET-OMat, first guess at the structure, which DFT may not use (36 atoms): 8 s on 4 vCPUs (Intel Xeon).", "The learned potential PET-OMat, screening and relaxations of candidate slabs, 6 runs: from 9 s (at most 96 atoms) to 17 min (at most 200 atoms, 13 faces) on 16 vCPUs, summing to 26 min.", "r²SCAN+U relaxation in a fixed cell, 2 runs (16 k-points, spin-polarised, cell with vacuum): 22 s (36 atoms, 4 steps) and 74 s (72 atoms, 2 steps) on 16 vCPUs (AMD EPYC).", "r²SCAN+U single point (36 atoms, 25 k-points, spin-polarised, cell with vacuum): 4 s on one H100 GPU.", "r²SCAN+U single point, 3 runs (spin-polarised): from 24 s (36 atoms, 9 k-points, cell with vacuum) to 2.6 min (72 atoms, 25 k-points, cell with vacuum) on 4 vCPUs, summing to 4.5 min.", "r²SCAN+U single point with band energies, 3 runs (spin-polarised, cell with vacuum): from 2.2 min (72 atoms, 25 k-points, bands at 38 k-points) to 16 min (180 atoms, 14 k-points, bands at 22 k-points) on 16 vCPUs (AMD EPYC), summing to 28 min.", "HSE06 single point with band energies (36 atoms, 18 k-points, bands at 1 k-point, spin-polarised): 94 s on 16 vCPUs (AMD EPYC).", "r²SCAN+U single point with band energies (36 atoms, 18 k-points, bands at 1 k-point, spin-polarised): 9 s on 16 vCPUs (AMD EPYC).", "HSE06 single point (36 atoms, 9 k-points, spin-polarised, cell with vacuum): 15 min on 16 vCPUs (Intel Xeon).", "r²SCAN+U relaxation in a fixed cell, 4 runs (spin-polarised, cell with vacuum): from 62 s (108 atoms, 4 k-points, 5 steps) to 9.7 min (180 atoms, 10 k-points, 8 steps) on 16 vCPUs (AMD EPYC), summing to 20 min.", "r²SCAN+U single point, 8 runs (spin-polarised): from 28 s (36 atoms, 98 k-points) to 8.0 min (180 atoms, 14 k-points, cell with vacuum) on 16 vCPUs (AMD EPYC), summing to 23 min.", "HSE06 single point, 2 runs (108 atoms, 4 k-points, spin-polarised, cell with vacuum): 10 to 11 min each on 16 vCPUs (AMD EPYC).", "Together these used 37 vCPU-hours and 4 s of an H100.", "These runs were for 3 cuts of its faces together."]}}